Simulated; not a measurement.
{"formula": "Rb3Sb", "space_group": "P6_3/mmc", "property": "point defect", "of": {"defect": "interstitial Cu"}, "method": {"name": "r²SCAN+rVV10 supercell at one k-point, searched from several starting structures in PBEsol, corrected for its size, and set against HSE06's band edges", "program": "VASP 6.6.1, with our DFT code for the band edges and the permittivity, and pydefect 0.10.1 for the correction"}, "notes": ["Charges from +3 to −1 were calculated, in a supercell of 48 atoms whose images lie 10.9 Å apart. There, at one mean-value k-point, away from Γ, VASP relaxed ten defect structures with PBEsol, and then, with r²SCAN+rVV10, the best at each charge that the defect held. A relaxation stops, often at its first step in the second functional, once it is predicted to gain under 4 meV more in the first or 8 meV in the second, and that gain is counted. One that runs out of steps may have up to 50 meV left. The size correction (after Kumagai and Oba) uses a static permittivity of 9.8 to 15.9 by axis.", "Only its likeliest places were calculated, so a lower one may have been missed. Only the nearest neighbours are listed, so longer bonds may be left out."], "caution": "Some of these results are doubtful; see the notes after them.", "structure": {"cell": {"a": 6.306, "c": 11.124}, "sites": [["Rb", "2b", 0, 0, 0.25], ["Rb", "4f", "1/3", "2/3", 0.5837], ["Sb", "2c", "1/3", "2/3", 0.25]], "relaxed_in": "r²SCAN+rVV10", "starting_structure": "a calculated one from the Materials Project"}, "values": {"stable_charges": null, "transition_levels": null, "formation_energy_with_fermi_level_at_valence_band_top_eV": null, "formation_energy_with_fermi_level_in_mid_gap_eV": null}, "ground_state": {"method": "r²SCAN+rVV10", "program": "our DFT code", "energy_above_hull_meV_per_atom": 0, "magnetic_order": "none"}, "notes_on_the_results": {"notes": ["The band edges are HSE06's, by our DFT code, 0.6 eV apart. Aligned by the mean electrostatic potential, HSE06's valence-band top lies 0.20 eV below r²SCAN+rVV10's, and its conduction-band bottom 0.05 eV above r²SCAN+rVV10's, whose gap is 0.40 eV with the supercell's settings. These values leave out spin–orbit coupling, which narrows the ground state's gap by 0.03 eV. Unless it is said below, a deep level stays put while those edges move, so its depth changes by that edge's shift.", "The defect's levels aren't settled, since at a charge of +3 and +1 the whole cell rearranged. Started from the same rearrangement, the perfect supercell gains nothing that matters in PBEsol, so the rearrangement is the defect's own, and reaches too far for this cell.", "The study goes on without counting those runs of the defect, so none of the numbers below is settled. That leaves no calculated state at a charge of +3 and +1, though one there may be stable. It may lie far lower, so any formation energy below may be far too high, and any charge beyond those that were calculated is a guess. As the Fermi level rises through the gap, the defect's charge goes from 0 to −1. (0/−1) isn't settled: at a charge of 0, the search for a trapped hole found only one that has at most a quarter of its orbital on any one atom, and whose depth this method can't give. Such a carrier can still be a small polaron that one atom shares with its neighbours. By r²SCAN or r²SCAN+rVV10, with the self-interaction taken out, most that we examined had over two thirds of their orbital on seven atoms. It isn't known whether the defect can turn positive.", "At a charge of −1, it has 8 Rb at 3.23 to 3.51 Å.", "Formation energy, not settled: 2.36 eV with the Fermi level in mid-gap (2.55 eV or less at the valence-band top and 2.04 eV at the conduction-band bottom), under the conditions of growth that favour the defect most, with a chemical potential, counted from the element at 0 K, of 0.00 eV for Cu, in equilibrium with elemental Cu.", "At a charge of +3, +1 and −1 at least one starting structure didn't settle, or rearranged the whole cell, and is left out. Where Cu has a partly filled d or f shell, its levels are less sure, since r²SCAN misplaces such a shell.", "These further numbers aren't settled. A state at a charge of 0 isn't counted, since a carrier might trap itself more deeply. A state at a charge of +1 isn't counted, since the whole cell rearranged. If they are counted, then by r²SCAN+rVV10's own states, at +1, 0 and −1, the metastable (0/−1) lies 0.30 eV above the valence-band top, and the charge is +1 throughout the gap. The formation energy in mid-gap is then 0.55 eV, under the conditions of growth that favour the defect most. At a charge of 0 the search for a trapped hole found one that is bound by 0.38 eV, but only 22% of it lies on its leading atom. The distortion that traps the hole costs 0.20 eV, so that its light would peak at 0.07 eV.", "Another form of this crystal is 3 meV per atom lower, so this one may be unstable to a distortion that this supercell can't hold.", "The remaining notes are on the crystal's structure and ground state.", "In r²SCAN+rVV10, a gap as narrow as this crystal's is often half the real one, or less."], "on_the_method": {"known_error": "This sort of defect wasn't checked systematically, but donors' levels deeper than 0.1 eV were 0.4 eV from measured ones on average, and anion vacancies' 0.6 eV; formation energies were 0.5 eV off for Schottky and Frenkel pairs, nearly all in halides, and a like calculation of neutral oxygen vacancies was 0.8 eV off."}}, "run_times": {"this_property": ["Our DFT code, r²SCAN single point, 2 runs (8 atoms): 7 s (32 k-points) and 16 s (144 k-points) on 4 vCPUs (AMD EPYC).", "Our DFT code, r²SCAN single point with band energies, 2 runs (8 atoms, 75 k-points): 15 s (bands at 39 k-points) and 23 s (bands at 56 k-points) on 4 vCPUs (AMD EPYC).", "Our DFT code, HSE06 single point with band energies (8 atoms, 75 k-points, bands at 3 k-points): 1.8 min on 16 vCPUs (AMD EPYC).", "Our DFT code, r²SCAN single point with band energies (8 atoms, 75 k-points, bands at 4 k-points): 8 s on 4 vCPUs (AMD EPYC).", "Our DFT code, r²SCAN DFPT Γ-point phonons, permittivity and Born charges with their ground state (8 atoms, 144 k-points, further k-points of its own for the field's response): 70 s on 16 vCPUs (AMD EPYC).", "Our DFT code, r²SCAN DFPT Γ-point phonons with their ground state (8 atoms, 600 k-points): 84 s on 16 vCPUs (AMD EPYC).", "pydefect, finite-size charge corrections, 19 runs: 2 to 3 s each on 4 vCPUs (Intel Xeon), summing to 41 s.", "Its runs, timed or not, include those on the perfect crystal, and any on an element, but not those behind its hull of competing phases."]}}